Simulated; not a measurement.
{"formula": "Ca2Pt2Ga", "space_group": "C2/c", "property": "surface energy and work function", "of": {"face": "(1 1 0)", "termination": "Ca, with Pt at 1.08 Å beneath it as cut"}, "method": {"name": "r²SCAN on a slab", "program": "dft", "known_error": "In our r²SCAN tests, work functions were 0.2 eV too low on average and up to 0.7 (37 faces of 16 crystals), and five elements' mean surface energies within 21% of measurement; compounds' are untested."}, "notes": ["The surface stress is rough: in our test on one face of a metal, it went from 0.8 to 1.9 N/m with the mesh and the thickness.", "The cut parts a slightly buckled plane of atoms, and a face that ends in the whole plane can have very different values.", "The cut breaks 18.5 Ca–Pt (3.03 to 3.09 Å), 16.2 Ca–Ca (3.59 to 3.67 Å), 13.9 Ca–Ga (3.31 to 3.42 Å) and 2.3 Pt–Pt (2.70 Å) bonds per nm², for the two new faces together.", "The slab is bare and stoichiometric. A learned potential (PET-OMat) chose its cut and starting positions, from which r²SCAN relaxed it. A reconstruction may have been missed, and no other thickness was tried.", "The values leave out spin–orbit coupling."], "structure": {"cell": {"a": 9.816, "b": 5.656, "c": 7.786, "beta": 102.49}, "sites": [["Ca", "8f", 0.1499, 0.1365, 0.1496], ["Pt", "8f", 0.1303, 0.3658, 0.5031], ["Ga", "4e", 0, 0.6264, 0.25]], "relaxed_in": "r²SCAN", "starting_structure": "a calculated one from the Materials Project", "slab": {"atoms": 30, "thickness_A": 14.6, "surface_cell": {"a": 5.66, "b": 7.79, "gamma": 100.8}}}, "values": {"surface_energy_J_per_m2": 1.05, "work_function_eV": 2.5, "tensile_surface_stress_averaged_over_directions_N_per_m": 0.9, "outer_atoms_move_out_from_slab_middle_A": {"Ca": -0.17}}, "ground_state": {"method": "r²SCAN", "program": "dft", "energy_above_hull_meV_per_atom": 0, "magnetic_order": "none"}, "run_times": {"this_property": ["The learned potential PET-OMat, first guess at the structure, which DFT may not use (10 atoms): 7 s on 4 vCPUs (AMD EPYC).", "The learned potential PET-OMat, screening and relaxations of candidate slabs, 3 runs (at most 112 atoms): from 34 s (1 face) to 2.2 min (15 faces) on 16 vCPUs, summing to 3.8 min.", "r²SCAN relaxation in a fixed cell, 5 runs (cell with vacuum): from 51 s (30 atoms, 35 k-points, 5 steps) to 2.7 min (40 atoms, 28 k-points, 6 steps) on 16 vCPUs (AMD EPYC), summing to 6.9 min.", "r²SCAN single point, 10 runs: from 24 s (10 atoms, 900 k-points) to 2.1 min (40 atoms, 60 k-points, cell with vacuum) on 16 vCPUs (AMD EPYC), summing to 12 min.", "Together these used 6.0 vCPU-hours.", "These runs were for 5 cuts of its faces together."]}}